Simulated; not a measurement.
{"formula": "C12H17NO4S", "space_group": "P2_1", "property": "Bader charges", "method": {"name": "r²SCAN+rVV10, with Bader's analysis of the density", "program": "our DFT code", "known_error": "In our tests on over 100 crystals, our DFT code's and VASP's mean charges of an element differed by 0.01 e in the median, and by about 0.3 e at most, in perchlorates, where our DFT code's match a calculation with all the electrons."}, "notes": ["Sites are numbered by element in the order of the structure's list, and are given only where an element's atoms differ by 0.05 e or more.", "A Bader charge is not an oxidation state: in a salt it's usually smaller, and in an alloy it also counts how the atoms share the space.", "Our own script averages the atoms' charges, and gives any maximum of the density on a bond between two like atoms of a non-metal or metalloid to those atoms.", "The remaining notes are on the crystal's structure and ground state.", "In a crystal of molecules, the gap in r²SCAN+rVV10 was typically 35 to 45% narrower than by G₀W₀ in our tests."], "structure": {"cell": {"a": 7.552, "b": 7.022, "c": 11.059, "beta": 99.63}, "sites": [["C", "2a", -0.0072, 0, 0.3151], ["C", "2a", 0.0677, 0.3611, 0.1415], ["C", "2a", 0.1291, 0.3788, 0.3813], ["C", "2a", 0.1728, 0.2923, 0.2623], ["C", "2a", 0.1737, 0.0725, 0.2903], ["C", "2a", 0.233, 0.9418, 0.1941], ["C", "2a", 0.2352, 0.248, 0.481], ["C", "2a", 0.3171, 0.0904, 0.4076], ["C", "2a", 0.3732, 0.3323, 0.2611], ["C", "2a", 0.4294, 0.0715, 0.7733], ["C", "2a", 0.4256, 0.9119, 0.8678], ["C", "2a", 0.4673, 0.1888, 0.3585], ["H", "2a", -0.0152, 0.3729, 0.382], ["H", "2a", 0.0393, 0.7649, 0.8994], ["H", "2a", 0.0055, 0.8489, 0.3387], ["H", "2a", 0.0148, 0.5051, 0.1458], ["H", "2a", 0.0579, 0.5736, 0.6113], ["H", "2a", 0.1089, 0.511, 0.7673], ["H", "2a", 0.1413, 0.952, 0.1068], ["H", "2a", 0.1465, 0.1799, 0.5363], ["H", "2a", 0.1729, 0.5267, 0.3923], ["H", "2a", 0.2313, 0.7945, 0.2253], ["H", "2a", 0.3012, 0.0832, 0.7116], ["H", "2a", 0.3369, 0.3261, 0.5433], ["H", "2a", 0.3132, 0.8152, 0.8416], ["H", "2a", 0.3559, 0.961, 0.4596], ["H", "2a", 0.3675, 0.9731, 0.1762], ["H", "2a", 0.4232, 0.9646, 0.96], ["H", "2a", 0.4648, 0.209, 0.8163], ["O", "2a", 0.189, 0.2326, 0.9417], ["O", "2a", 0.2488, 0.5679, 0.998], ["O", "2a", 0.3721, 0.678, 0.6093], ["O", "2a", 0.4313, 0.5202, 0.2951], ["N", "2a", 0.4093, 0.3038, 0.1379], ["S", "2a", 0.226, 0.374, 0.037]], "relaxed_in": "r²SCAN+rVV10", "starting_structure": "a measured one from the Crystallography Open Database"}, "values": {"mean_charges_e": {"C": 0.21, "H": 0.05, "O": -1.26, "N": -1.2, "S": 2.95}, "charges_of_unlike_sites_e": {"C1": -0.02, "C2": -0.19, "C3": 0.0, "C4": 0.04, "C5": 0.05, "C6": -0.03, "C7": 0.0, "C8": -0.02, "C9": 0.82, "C10": 0.47, "C11": 0.32, "C12": 1.05, "H1": 0.02, "H2": 0.13, "H3": 0.0, "H4": 0.12, "H5": 0.03, "H6": 0.04, "H7": 0.01, "H8": 0.02, "H9": 0.05, "H10": 0.04, "H11": 0.04, "H12": 0.04, "H13": 0.06, "H14": 0.07, "H15": 0.01, "H16": 0.09, "H17": 0.05, "O1": -1.38, "O2": -1.37, "O3": -1.2, "O4": -1.09}, "mean_basin_volumes_Å3": {"C": 7.6, "H": 6.4, "O": 17.1, "N": 11.1, "S": 6.1}}, "ground_state": {"method": "r²SCAN+rVV10", "program": "our DFT code", "energy_above_hull_meV_per_atom": 212, "magnetic_order": "none"}, "notes_on_the_results": {"notes": ["The remaining notes are on the crystal's structure and ground state.", "Its volume ends 6% smaller than in the measured structure from which it began. The calculation leaves out thermal and zero-point expansion."]}, "run_times": {"this_property": ["Our DFT code, r²SCAN+rVV10 single point with Bader charges (70 atoms, 72 k-points): 59 s on 16 vCPUs (Intel Xeon)."]}}